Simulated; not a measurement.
{"step": "cyclo[CCHCHCHCH]* → cyclo[CCCHCHCH]* + H*", "face": "Rh(100)", "about": "Part of a network of reactions for the thermal atomic layer deposition of Rh on itself. The slab was cut from the crystal at rev-vdW-DF2's lattice (a = 3.811 Å), and is 7.6 Å thick, with its lowest 60% of atoms held. In rev-vdW-DF2 its surface energy is 14% above that of the lowest face that was tried, (111). In rev-vdW-DF2's tests of this slab with Cl, CO and an adatom, a finer k-mesh than the energies' moved an energy of adsorption by up to 0.01 eV (0.6%), a wider cell (where the site was the same) by 0.007 eV (0.4%), and more held layers by 0.02 eV (1.1%), where the percentages are of those energies' mean size.", "method": "Plane-wave PAW DFT in our DFT code. rev-vdW-DF2 made the structures and vibrations, from starts that learned potentials proposed, and r²SCAN+rVV10, optB88-vdW and RPBE are single points on those structures. optB88-vdW is close kin to rev-vdW-DF2, so their agreement shows little, and RPBE has no dispersion, so it binds large fragments too weakly. A star marks what is adsorbed. Each fragment is alone in its cell on a clean face, where a film that grows is crowded and rough. Energies are electronic, with no zero-point energy unless they say so. The slab is Rh80, with its lowest 48 atoms held, in a cell of 1.16 nm² by 25 Å, with a dipole correction. Its k-mesh is 2×2 shifted for structures and 3×3 for energies, which are extrapolated from a Gaussian smearing of 0.2 eV. Each energy had a search for lower electronic states. rev-vdW-DF2's also tested for a magnet, and the other methods have spin only where it found one. Wavenumbers are with the slab held still, so by the reduced mass the stretch of a bond to one of its atoms is too low, by up to about half where that atom is much the lighter. Reactants and products are each at their lowest found, and apart, from runs that aren't among those timed here. Atoms count as bonded within 1.22 times the sum of their covalent radii plus 0.1 Å, and hollows of different stacking aren't told apart.", "search": "The learned potential PET-MAD began 18 scans and 40 guesses with the bonds half made, and refined the lowest, which it also tried at 24 other places. Another learned potential climbed from 32 copies of the lowest tops. DFT tried 1 of the lowest paths, and a lower one may exist. Moves between sites and conformers are taken to be faster than the step. One calculator jumped between all these structures, which is the likely cause of any warning on its trajectory's energy.", "known_errors": ["Against 15 barriers of small molecules on Ru, Rh, Ir and NiAl, derived from measurements (three are those of functionals that match molecular beams, one of them RPBE), the mean absolute error was 0.41 eV (46% of the mean size) in rev-vdW-DF2, 0.50 (55%) in r²SCAN+rVV10, 0.35 (39%) in optB88-vdW and 0.16 (18%) in RPBE. On average rev-vdW-DF2 put the 7 from the gas 0.56 eV (77%) too low, the 5 splittings on the surface 0.29 eV (31%) too low and the 3 recombinations 0.28 eV (22%) too high. In rev-vdW-DF2, 29 differences between them of over 0.2 eV (0.87 on average) were 58% off, and 86% had the right sign. So rev-vdW-DF2 missed our pass mark (0.2 eV and 25%, with differences under 50% off and 85% right in sign). RPBE met it. Trends between faces are barely tested. No measured case had a halogen, a precursor or a large ligand, or was on Mo or a silicide.", "A random 162 steps were searched again on PET-MAD alone, about three times as hard and from another seed. In rev-vdW-DF2 its top was over 0.1 eV lower (about 14% of a typical barrier) in 24, and that much higher in 11. Only 10 of the lower ones were converged saddles that lead to the products, and those were at most 0.5 eV lower.", "As a test of the program alone, VASP made r²SCAN+rVV10 single points on the same structures for 1099 steps of smaller fragments without spin. Its barriers differed from our DFT code's by a mean 0.004 eV (0.6% of their mean size), and by at most 0.03."], "outcome": "The top is a saddle that was converged on DFT's forces, with a negative curvature along its mode. DFT relaxations from its two sides gave the structures before and after it. Those could stop at 0.05 eV/Å, so either may be a shelf and no true minimum.", "top_above_the_reactants_eV": {"rev-vdW-DF2": 0.6, "r²SCAN+rVV10": 0.58, "optB88-vdW": 0.66, "RPBE": 0.61, "range": "0.08 eV, 13% of their mean size (0.08 eV without RPBE)"}, "reaction_energy_eV": {"rev-vdW-DF2": 0.1, "r²SCAN+rVV10": 0.03, "optB88-vdW": 0.14, "RPBE": 0.1, "range": "0.11 eV, of values near zero (0.11 eV without RPBE)", "signs": "too near zero to tell"}, "rates": {"about": "By transition-state theory, at kT/h over the highest in free energy of the top and the two sides, with no tunnelling, diffusion or count of equivalent paths. Where two fragments meet, a constant is per site, and is to be multiplied by both coverages. The adsorbate's atoms vibrate harmonically on a rigid slab, with imaginary modes and those under 50 cm⁻¹ raised to that, which understates the entropy of what is loosely bound.", "°C": [200, 300, 400], "forward": {"rev-vdW-DF2_zero_point_change_to_the_top_eV": -0.13, "rev-vdW-DF2_prefactor_over_the_top_at_300_°C_per_s": "8.4e+12", "log10_rate_constant_per_s": {"rev-vdW-DF2": [7.9, 8.9, 9.5], "r²SCAN+rVV10": [8.0, 9.0, 9.6], "optB88-vdW": [7.3, 8.3, 9.1], "RPBE": [7.8, 8.8, 9.4], "range": [0.7, 0.7, 0.5], "range_without_RPBE": [0.7, 0.7, 0.5]}}, "backward": {"rev-vdW-DF2_zero_point_change_to_the_top_eV": -0.01, "rev-vdW-DF2_prefactor_over_the_top_at_300_°C_per_s": "7.5e+12", "log10_rate_constant_per_s": {"rev-vdW-DF2": [7.7, 8.6, 9.3], "r²SCAN+rVV10": [7.1, 8.2, 8.9], "optB88-vdW": [7.5, 8.5, 9.2], "RPBE": [7.6, 8.6, 9.3], "range": [0.6, 0.4, 0.4], "range_without_RPBE": [0.6, 0.4, 0.4]}}}, "in_rev-vdW-DF2": {"apart": {"cyclo[CCHCHCHCH]*": "C to 1 Rh (×5)", "cyclo[CCCHCHCH]*": "C to 2 Rh (×2); C to 1 Rh (×2)", "H*": "H to 2 Rh"}, "along_the_path": {"before": {"eV_against_the_top_on_the_structures_mesh": -0.55, "parting_C2–H3_Å": 1.11, "bonded": "C to 2 Rh (×2); C to 1 Rh (×3)"}, "top": {"eV_against_the_top_on_the_structures_mesh": 0.0, "parting_C2–H3_Å": 1.64, "bonded": "C to 2 Rh (×2); H to 1 Rh; C to 1 Rh (×2)"}, "after": {"eV_against_the_top_on_the_structures_mesh": -0.48, "parting_C2–H3_Å": 2.58, "bonded": "C to 2 Rh (×2); H to 2 Rh; C to 1 Rh (×2)"}}, "at_the_top": {"bonds_to_the_slab_Å": {"C1–Rh(s)": [1.97, 2.14], "C2–Rh(s)": [2.01, 2.12], "H3–Rh(s)": [1.61], "C4–Rh(s)": [2.23], "C8–Rh(s)": [2.21]}, "own_bonds_Å": {"C1–C2": 1.47, "C2–C4": 1.45, "C4–H5": 1.09, "C4–C6": 1.43, "C6–H7": 1.09, "C1–C8": 1.45, "C6–C8": 1.43, "C8–H9": 1.09}, "bader_charge_e": -0.37, "bader_charges_e": {"C1": -0.2, "C2": -0.19, "H3": 0.01, "C4": -0.08, "H5": 0.07, "C6": -0.03, "H7": 0.07, "C8": -0.09, "H9": 0.07}, "work_function_eV": {"clean": 5.37, "with_it": 4.79}, "d_band_centre_of_the_bonded_atoms_when_clean_eV": -1.69, "largest_move_of_a_slab_atom_Å": 0.22, "wavenumbers_cm-1": "757i 133 140 218 272 329 348 389 535 590 730 748 788 829 848 969 1021 1057 1072 1165 1234 1324 1337 1887 3098 3105 3120", "structure_Å": "C1 0.00 0.00 1.46; C2 -0.03 -1.47 1.48; H3 1.34 -2.34 1.77; C4 -1.13 -1.89 2.31; H5 -1.29 -2.88 2.75; C6 -1.81 -0.70 2.73; H7 -2.70 -0.69 3.36; C8 -1.11 0.46 2.29; H9 -1.25 1.46 2.70; Rh(s) -1.54 0.64 0.13; Rh(s) 1.28 0.65 0.11; Rh(s) -1.54 -2.10 0.13; Rh(s) 1.33 -2.17 0.17"}}, "run_times": ["a search for a fragment's poses with the learned potential PET-MAD (89 atoms): 500 s on 16 vCPUs (AMD EPYC).", "a search for a step's saddles with the learned potential PET-MAD (89 atoms): 997 s on 16 vCPUs (Intel Xeon).", "rev-vdW-DF2 search for a saddle and its ends in our DFT code, with the learned potential PET-MAD choosing the steps (89 atoms): 541 s on 16 vCPUs (Intel Xeon).", "rev-vdW-DF2 relaxation of a slab in our DFT code (80 atoms): 67 s on 16 vCPUs (Intel Xeon).", "rev-vdW-DF2 single point on a slab in our DFT code, with a search for lower electronic states, 3 runs (80 to 89 atoms): 36 to 788 s each on 16 vCPUs (AMD EPYC, Intel Xeon).", "r²SCAN+rVV10 single point on a slab in our DFT code, with a search for lower electronic states, 2 runs (80 to 89 atoms): 157 to 237 s each on 16 vCPUs (AMD EPYC).", "optB88-vdW single point on a slab in our DFT code, with a search for lower electronic states, 2 runs (80 to 89 atoms): 105 to 129 s each on 16 vCPUs (AMD EPYC, Intel Xeon).", "RPBE single point on a slab in our DFT code, with a search for lower electronic states, 2 runs (80 to 89 atoms): 42 to 153 s each on 16 vCPUs (AMD EPYC, Intel Xeon).", "searches for saddles and their ends with a learned potential, and not DFT (89 atoms): 22 s on one shared H100.", "rev-vdW-DF2 force constants of an adsorbate by finite differences in our DFT code, 2 runs (89 atoms): 838 to 1,038 s each on 16 vCPUs (AMD EPYC, Intel Xeon)."]}